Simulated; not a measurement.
{"formula": "Li2ZnGeO4", "space_group": "Pmn2_1", "property": "effective masses", "method": {"name": "r²SCAN without spin–orbit coupling or phonons, as the bare bands' conductivity masses, averaged over each edge's carriers at 300 K", "program": "The DFT code and BoltzTraP2 26.3.1", "known_error": "We have no test on bands as narrow as its holes', whose masses depend strongly on the functional, and whose real carriers often hop as small polarons, while in our tests the electrons' masses of 12 semiconductors were 8% off HSE06's."}, "notes": ["A carrier's mass is the harmonic mean over directions.", "The distance to the next band is the least at one k-point, among the states within 0.1 eV of the edge.", "The remaining notes are on the crystal's structure and ground state.", "The gap in r²SCAN is typically 20 to 30% too narrow, by our tests."], "caution": "Some of these results are doubtful; see the notes after them.", "values": {"electron_mass_mₑ": 0.4, "electron_masses_by_direction_mₑ": {"along a": 0.36, "along c": 0.41, "along b": 0.45}, "electron_density_of_states_mass_mₑ": 0.4, "effective_density_of_conduction_states_at_300_K_per_cm3": 6.3e+18, "conduction_bottom_at": "Γ", "distance_to_the_next_conduction_band_eV": 2.92, "hole_mass_mₑ": 4.6, "hole_masses_by_direction_mₑ": {"along c": 4.0, "along a": 4.0, "along b": 6.3}, "hole_density_of_states_mass_mₑ": 7.1, "effective_density_of_valence_states_at_300_K_per_cm3": 4.7e+20, "valence_top_at": "Γ", "distance_to_the_next_valence_band_eV": 0.0}, "structure": {"cell": {"a": 6.229, "b": 5.466, "c": 5.024}, "sites": [["Li", "4b", 0.2491, 0.1663, 0], ["Zn", "2a", 0, 0.3329, 0.4984], ["Ge", "2a", 0, 0.6701, 0.9941], ["O", "2a", 0, 0.3643, 0.1062], ["O", "2a", 0, 0.6699, 0.6437], ["O", "4b", 0.2307, 0.8248, 0.1091]], "relaxed_in": "r²SCAN", "starting_structure": "a calculated one from the Materials Cloud three-dimensional crystals database, as copied in the data set Massive Atomic Diversity"}, "ground_state": {"method": "r²SCAN", "program": "dft", "energy_above_hull_meV_per_atom": 0, "magnetic_order": "none"}, "notes_on_the_results": {"notes": ["Two bands meet at the valence top.", "A check of the slopes at some points suggests that the interpolation makes the holes about 9% too heavy."]}, "run_times": {"this_property": ["r²SCAN single point with band energies, 3 runs (16 atoms, 54 k-points): from 9 s (bands at 1 k-point) to 17 s (bands at 63 k-points) on 4 vCPUs (AMD EPYC), summing to 41 s.", "r²SCAN single point with band energies, 4 runs (16 atoms, 54 k-points): from 11 s (bands at 252 k-points) to 18 s (bands at 320 k-points) on 16 vCPUs (AMD EPYC), summing to 60 s.", "BoltzTraP2, band interpolation and Boltzmann transport (16 atoms, 7 bands, 621 irreducible k-points): 25 s on 4 vCPUs (Intel Xeon).", "Together these used 20 vCPU-minutes."]}}